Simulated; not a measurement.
{"material": "amorphous SiO₂/largely crystalline HfO₂ with an oxide layer of 50% Ga and 50% Lu", "family": "dipole layers between amorphous silica and largely crystalline hafnia", "design": {"dopant": "Ga", "codopant": "Lu", "share": 50}, "added_cations_1e14_per_cm2": {"Ga": 3.63, "Lu": 3.63}, "method": "Learned potentials made this structure. NEP89 quenched the two films, and PET-MAD relaxed them, and then, with every mass set to 25 u, melted the middle of the stack at 5000 K, held it at 3200 K for 4.5 ps, cooled it to 1400 K in 9 ps and then to 100 K, and relaxed it. r²SCAN at 500 eV (PAW, Γ point, dipole correction) then relaxed it for up to 12 steps, towards 0.12 eV/Å. Atoms tagged 0 stayed where the potentials put them, and those tagged 2 moved as one body. The undoped stacks' and crystalline oxides' values were calculated beforehand in the DFT code, with the same PAW files. A threshold shift is the vacuum step of a blank, which is the same stack with a layer of HfO₂, less this stack's.", "check_against_measurements": "This method missed its check: for six elements, differences between mean shifts were 0.32 V off, where 0.25 was allowed and predicting no change gives 0.44. That supports a large change's direction, and not its size. The other quantities are unchecked. No measured shift was compared for Ga. No measured shift was compared for Lu.", "limits": "There is no silicon channel, gate metal or fixed charge, and the layer was put at the interface by hand. The potentials have no explicit long-range electrostatics. PET-MAD's energies favour large dipoles more than r²SCAN's do, so it probably exaggerates differences between layers. The slab's free faces can set its gap. The melt's height is fixed by an assumed volume for each oxide, which the added thickness mostly repeats.", "note": "This is one small glass. Its step scatters from glass to glass by 0.6 to 1.2 V, depending on the layer, so only the mean of many is a prediction. A state's shares are as the DFT code divides it among the atoms, and another division would give other shares.", "zero_of_the_shifts": "The blank only adds HfO₂ to HfO₂, which should shift nothing, yet its vacuum step lies 0.26 ± 0.05 V from that of the stack with no layer, for an unknown cause. So the zero of these shifts is unsure by about that much, and those from the blank were mostly more negative than the measured ones.", "threshold_shift_of_all_cells_V": {"mean": 0.022, "standard_error": 0.071, "cells": 127, "mean_from_the_stack_with_no_layer": 0.288}, "r2SCAN": {"vacuum_step_hafnia_less_silica_eV": -2.074, "slab_gap_eV": 4.077, "highest_filled_state_shares": {"Si": 0.01, "O": 0.87, "Hf": 0.03, "Lu": 0.09, "Ga": 0.0}, "lowest_empty_state_shares": {"Si": 0.0, "O": 0.39, "Hf": 0.61, "Lu": 0.0, "Ga": 0.0}, "threshold_shift_V": 0.833, "largest_force_left_eV_per_angstrom": 0.316, "dopants": {"Ga": {"effective_coordination_number": 4.34, "oxygen_bond_angstrom": 1.884, "share_of_its_oxygens_on_Si": 0.57, "share_of_its_oxygens_on_Hf": 0.5}, "Lu": {"effective_coordination_number": 4.76, "oxygen_bond_angstrom": 2.162, "share_of_its_oxygens_on_Si": 0.56, "share_of_its_oxygens_on_Hf": 0.5}}, "Si_O_Si_bridges": 39, "oxygens_on_one_Si": 18, "O_O_bonds": 0}, "structure_from_the_learned_potentials": {"cell_angstrom": [10.5, 10.5, 29.0], "elements": "Si Si O O O O Si Si O Si Si Si O O Si O O O O O Si Si Si O Si Si O O Si Si O Si O O O O O Si Si O O O O O O O O O O O Si O Si O O O Si O O O Si O O O O O O O O Si Si O O O O O Hf Hf Hf O O O Hf O O O O O Hf O Hf O Hf O O O O Hf O O Hf O Hf Hf Hf O O Hf Hf O Hf O O O O O Hf O O O O O Hf Hf Hf O Hf O Hf O O O O O O Hf O O O O O Hf O Hf O O O O Lu Ga O Lu O Lu O Ga Ga O O O O Ga Lu O", "tags": "11101110100010000010101010011111000100001110011001001010010111100110010111211111121212222121212112221222111211222212111221212112221111222222112111111111111111111111", "positions_angstrom": [[2.834, 8.438, 12.811], [8.131, 1.111, 9.339], [1.822, 5.652, 9.645], [2.651, 1.291, 7.339], [3.268, 9.588, 13.888], [7.649, 0.317, 12.118], [5.526, 7.653, 13.183], [8.625, 1.405, 6.229], [8.376, 8.454, 13.008], [2.862, 2.906, 7.269], [1.826, 6.92, 8.622], [10.411, 3.842, 6.18], [5.914, 8.889, 12.279], [6.499, 3.457, 7.503], [7.624, 4.631, 7.547], [4.256, 3.054, 6.348], [7.015, 5.874, 6.723], [8.949, 10.359, 5.807], [9.306, 2.066, 14.482], [7.37, 8.236, 5.681], [0.117, 1.326, 13.863], [3.783, 0.12, 7.376], [2.15, 4.051, 9.955], [3.461, 9.398, 6.345], [7.488, 9.232, 11.89], [7.291, 8.768, 8.887], [8.755, 1.414, 7.872], [1.484, 1.678, 14.735], [2.334, 6.06, 18.762], [7.206, 4.02, 10.316], [0.009, 10.217, 14.246], [9.482, 5.92, 15.181], [2.096, 7.242, 5.476], [6.136, 8.044, 7.997], [7.091, 1.838, 5.743], [0.534, 5.484, 15.021], [9.135, 4.276, 7.092], [0.604, 6.722, 5.963], [6.324, 7.329, 6.534], [3.176, 3.6, 8.728], [0.369, 1.6, 12.283], [1.493, 7.746, 13.35], [7.415, 2.42, 9.994], [7.843, 4.937, 9.11], [9.776, 2.42, 5.597], [7.64, 8.385, 10.447], [1.587, 8.387, 9.284], [1.421, 3.504, 6.762], [3.222, 7.095, 7.799], [1.606, 0.43, 10.175], [3.409, 7.758, 6.321], [8.639, 8.682, 7.928], [7.437, 5.06, 12.977], [4.869, 7.239, 5.812], [3.99, 7.178, 12.814], [10.0, 7.893, 5.698], [8.78, 8.806, 6.28], [2.967, 9.042, 11.322], [7.026, 10.352, 9.135], [5.709, 4.312, 10.775], [0.466, 1.502, 10.641], [2.802, 4.033, 11.405], [0.88, 2.965, 10.006], [5.224, 0.85, 7.152], [3.758, 9.966, 8.837], [8.114, 4.453, 11.643], [8.628, 5.617, 13.871], [0.204, 5.249, 5.343], [0.657, 6.54, 7.581], [2.496, 9.611, 9.879], [5.748, 2.313, 6.631], [9.532, 0.907, 10.164], [1.731, 4.892, 17.837], [6.029, 2.334, 19.983], [8.005, 2.41, 23.652], [7.005, 7.599, 18.002], [7.547, 5.556, 17.991], [5.067, 4.118, 19.57], [5.332, 7.72, 19.314], [5.959, 0.107, 17.595], [1.746, 7.543, 18.364], [2.755, 5.915, 23.646], [0.029, 7.684, 19.575], [10.447, 2.413, 23.595], [1.167, 0.509, 17.89], [8.007, 5.909, 23.647], [2.748, 9.414, 23.649], [10.4, 7.666, 21.638], [9.152, 7.662, 23.225], [1.261, 5.839, 20.033], [6.565, 9.41, 22.124], [0.774, 2.406, 19.857], [9.152, 0.659, 23.227], [3.29, 3.394, 19.485], [7.678, 4.157, 21.835], [6.311, 6.269, 12.844], [8.602, 3.786, 18.632], [3.899, 0.661, 23.225], [5.151, 0.66, 21.64], [7.68, 0.658, 21.839], [2.318, 2.4, 18.102], [5.151, 7.659, 21.638], [3.899, 7.663, 23.222], [3.901, 4.162, 23.226], [10.382, 0.524, 19.383], [6.528, 9.426, 19.901], [9.757, 7.529, 15.425], [1.315, 5.915, 22.119], [5.243, 10.058, 15.656], [9.305, 9.122, 19.049], [6.565, 5.909, 22.124], [7.679, 7.661, 21.837], [5.151, 4.16, 21.642], [10.402, 0.661, 21.639], [1.149, 9.464, 19.986], [10.448, 5.914, 23.592], [5.414, 3.768, 15.766], [7.818, 9.663, 15.838], [3.427, 0.874, 18.796], [2.429, 7.665, 21.83], [2.43, 0.664, 21.833], [3.976, 9.169, 19.605], [6.564, 2.407, 22.125], [7.716, 9.603, 17.832], [1.312, 9.414, 22.119], [9.4, 6.156, 18.943], [5.197, 0.516, 19.53], [10.443, 9.414, 23.594], [1.316, 2.413, 22.122], [2.754, 2.414, 23.65], [4.43, 8.207, 17.354], [5.465, 8.117, 14.764], [8.774, 0.894, 18.158], [3.964, 4.105, 14.326], [5.19, 9.41, 23.592], [9.152, 4.158, 23.222], [5.196, 2.41, 23.598], [5.198, 5.914, 23.598], [8.0, 9.41, 23.657], [2.43, 4.163, 21.835], [6.374, 5.865, 19.902], [10.452, 4.214, 19.084], [10.402, 4.159, 21.636], [2.665, 9.504, 17.998], [2.907, 6.302, 15.673], [5.585, 0.889, 14.401], [6.488, 3.875, 13.586], [3.606, 3.121, 16.715], [4.422, 4.775, 12.342], [4.574, 6.942, 16.022], [8.741, 5.136, 16.388], [2.184, 4.167, 15.456], [0.382, 3.043, 17.373], [8.845, 2.575, 16.751], [6.05, 4.131, 17.857], [2.04, 10.364, 15.071], [9.073, 9.044, 14.557], [6.984, 2.588, 15.795], [3.458, 0.116, 16.351], [5.904, 5.709, 16.032], [3.901, 6.08, 19.137], [1.382, 7.32, 15.149], [7.277, 1.806, 13.621], [1.624, 8.883, 16.157]]}, "structure_after_r2SCAN": {"cell_angstrom": [10.5, 10.5, 29.0], "elements": "Si Si O O O O Si Si O Si Si Si O O Si O O O O O Si Si Si O Si Si O O Si Si O Si O O O O O Si Si O O O O O O O O O O O Si O Si O O O Si O O O Si O O O O O O O O Si Si O O O O O Hf Hf Hf O O O Hf O O O O O Hf O Hf O Hf O O O O Hf O O Hf O Hf Hf Hf O O Hf Hf O Hf O O O O O Hf O O O O O Hf Hf Hf O Hf O Hf O O O O O O Hf O O O O O Hf O Hf O O O O Lu Ga O Lu O Lu O Ga Ga O O O O Ga Lu O", "tags": "11101110100010000010101010011111000100001110011001001010010111100110010111211111121212222121212112221222111211222212111221212112221111222222112111111111111111111111", "positions_angstrom": [[3.111, 8.248, 12.71], [8.169, 1.063, 9.327], [1.821, 5.641, 9.632], [2.651, 1.291, 7.339], [3.588, 9.283, 13.91], [7.997, 0.036, 12.049], [5.81, 7.366, 13.123], [8.625, 1.405, 6.229], [8.85, 8.141, 12.774], [2.862, 2.906, 7.269], [1.826, 6.92, 8.622], [10.411, 3.842, 6.18], [6.298, 8.65, 12.366], [6.499, 3.457, 7.503], [7.624, 4.631, 7.547], [4.256, 3.054, 6.348], [7.015, 5.874, 6.723], [8.949, 10.359, 5.807], [9.602, 1.625, 14.43], [7.37, 8.236, 5.681], [0.435, 1.045, 13.738], [3.783, 0.12, 7.376], [2.126, 4.044, 9.929], [3.461, 9.398, 6.345], [7.828, 8.966, 11.835], [7.291, 8.768, 8.887], [8.755, 1.414, 7.872], [1.804, 1.405, 14.578], [2.668, 5.401, 18.441], [7.265, 3.938, 10.266], [0.469, 9.894, 14.06], [9.87, 5.462, 14.972], [2.096, 7.242, 5.476], [6.136, 8.044, 7.997], [7.091, 1.838, 5.743], [0.874, 4.951, 14.69], [9.135, 4.276, 7.092], [0.604, 6.722, 5.963], [6.324, 7.329, 6.534], [3.176, 3.6, 8.728], [0.521, 1.489, 12.201], [1.803, 7.477, 13.202], [7.431, 2.343, 9.974], [7.843, 4.937, 9.11], [9.776, 2.42, 5.597], [7.744, 8.25, 10.354], [1.611, 8.358, 9.342], [1.421, 3.504, 6.762], [3.222, 7.095, 7.799], [1.672, 0.397, 10.131], [3.409, 7.758, 6.321], [8.639, 8.682, 7.928], [7.682, 4.775, 12.932], [4.869, 7.239, 5.812], [4.283, 7.028, 12.596], [10.0, 7.893, 5.698], [8.78, 8.806, 6.28], [3.126, 9.04, 11.313], [7.026, 10.352, 9.135], [5.768, 4.216, 10.719], [0.528, 1.457, 10.56], [2.754, 3.999, 11.39], [0.877, 2.937, 9.946], [5.224, 0.85, 7.152], [3.758, 9.966, 8.837], [8.256, 4.284, 11.525], [8.913, 5.401, 13.704], [0.204, 5.249, 5.343], [0.657, 6.54, 7.581], [2.551, 9.576, 9.883], [5.748, 2.313, 6.631], [9.594, 0.866, 10.108], [2.026, 4.325, 17.447], [6.354, 1.675, 19.682], [8.385, 1.726, 23.352], [7.314, 7.01, 17.732], [7.896, 4.979, 17.76], [5.386, 3.462, 19.27], [5.652, 7.09, 19.059], [6.2, -0.539, 17.273], [2.062, 6.889, 18.101], [3.135, 5.231, 23.346], [0.345, 7.02, 19.278], [10.827, 1.729, 23.295], [1.39, -0.157, 17.617], [8.387, 5.225, 23.347], [3.128, 8.73, 23.35], [10.781, 6.982, 21.338], [9.532, 6.978, 22.925], [1.641, 5.141, 19.733], [6.945, 8.726, 21.825], [1.142, 1.725, 19.601], [9.532, -0.025, 22.927], [3.617, 2.76, 19.043], [8.058, 3.473, 21.536], [6.511, 5.943, 12.846], [8.975, 3.191, 18.393], [4.279, -0.022, 22.925], [5.531, -0.024, 21.34], [8.06, -0.026, 21.539], [2.712, 1.632, 17.674], [5.532, 6.976, 21.338], [4.279, 6.979, 22.922], [4.281, 3.478, 22.927], [10.678, -0.114, 19.142], [6.87, 8.79, 19.628], [10.248, 7.06, 15.232], [1.695, 5.231, 21.819], [5.198, 9.72, 15.395], [9.666, 8.465, 18.702], [6.945, 5.225, 21.824], [8.059, 6.978, 21.537], [5.531, 3.477, 21.342], [10.782, -0.022, 21.339], [1.514, 8.809, 19.69], [10.828, 5.23, 23.292], [5.75, 3.264, 15.528], [8.482, 9.225, 15.655], [3.667, 0.202, 18.744], [2.809, 6.982, 21.531], [2.81, -0.019, 21.534], [4.322, 8.523, 19.465], [6.944, 1.724, 21.825], [8.032, 9.001, 17.538], [1.692, 8.731, 21.82], [9.723, 5.52, 18.737], [5.523, -0.137, 19.249], [10.823, 8.731, 23.295], [1.696, 1.73, 21.822], [3.134, 1.73, 23.351], [4.631, 7.675, 17.192], [5.714, 7.75, 14.708], [8.99, 0.292, 18.095], [4.317, 3.66, 14.052], [5.57, 8.726, 23.293], [9.532, 3.475, 22.923], [5.576, 1.726, 23.299], [5.578, 5.23, 23.298], [8.38, 8.727, 23.358], [2.81, 3.48, 21.536], [6.718, 5.23, 19.639], [10.858, 3.53, 18.814], [10.782, 3.476, 21.337], [2.915, 8.864, 17.919], [3.257, 5.813, 15.336], [5.784, 0.563, 14.258], [6.931, 3.513, 13.6], [3.968, 2.586, 16.394], [4.464, 4.67, 12.219], [4.881, 6.447, 15.857], [9.124, 4.684, 16.169], [2.516, 3.631, 15.16], [0.727, 2.353, 17.158], [9.128, 1.894, 16.645], [6.405, 3.554, 17.6], [2.174, 9.97, 15.034], [9.595, 8.589, 14.341], [7.289, 2.03, 15.686], [3.539, -0.079, 16.311], [6.194, 5.219, 15.859], [4.238, 5.434, 18.811], [1.742, 6.833, 14.942], [7.577, 1.434, 13.566], [2.032, 8.362, 15.992]]}, "run_times": ["melt and quench of 2 cells with the learned potential PET-MAD, 64 runs (164 atoms): 2,019 to 6,539 s each on 4 vCPUs (AMD EPYC, Intel Xeon).", "r²SCAN relaxation, 128 runs (164 atoms): 152 to 1,283 s each on 16 vCPUs (AMD EPYC, Intel Xeon).", "HSE06 single point, 3 runs (164 atoms): 629 to 732 s each on 16 vCPUs (AMD EPYC)."]}